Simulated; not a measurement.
{"formula": "CsPu3F9", "space_group": "Amm2", "property": "magnetic ground state among collinear orders", "method": {"name": "r²SCAN", "program": "dft", "known_error": "On compounds of Ce, Yb and the actinides in our tests, it told rightly whether a magnet has a net moment or is an antiferromagnet in 29 of 41, and gave moments to 30 of 43 that have no magnetic order."}, "notes": ["The moments are spins alone, and a site's is that within a sphere whose radius is about 0.4 of its atom's shortest bond.", "A label such as Pu2 counts that element's sites, in the structure's order.", "The values with spin–orbit coupling rest on a further run, with no atom moved and the spins started along c. All the others leave it out. A small change in an actinide's spin doesn't show that the coupling matters little.", "A partly filled 5f shell has several states in r²SCAN, and a calculation can end in one that is up to 0.1 eV per atom above the lowest, with another gap and another ranking of the magnetic orders. An order of the 5f electrons can distort a crystal far more here than it really does: in our tests it strained a cubic one by 3.5%.", "The moments on plutonium are the spins alone, without the orbital moment, which opposes the spin and is usually as large or larger. The real moments on plutonium, and their order, may be quite different, or they may vanish. With five 5f electrons plutonium's real moment is about 1 μB at most, and with six it is zero, so a larger spin here doesn't mean a larger real moment.", "r²SCAN puts the filled 5f levels of plutonium too high and the empty ones too low, so the real gap may be much wider than r²SCAN's, as it was by 1.5 to 2 eV in our tests of three dioxides."], "caution": "Some of these results are doubtful; see the notes after them.", "values": {"magnetic_order": "ferromagnetic", "kind_of_order_is_decided_in_this_method": false, "net_moment_μB_per_formula_unit": 16.0, "magnetisation_T": 0.65, "site_moments_μB": {"Pu2": 4.5, "Pu1": 4.47}, "with_spin_orbit": {"sizes_of_spin_moments_μB": {"Pu": 4.33}, "net_spin_moment_μB_per_formula_unit": 15.59}, "without_it_on_the_same_k_points": {"sizes_of_spin_moments_μB": {"Pu": 4.49}, "net_spin_moment_μB_per_formula_unit": 16.0}, "list_of_orders_from_another_structure_or_filling": [{"order": "parallel spins", "energy_meV_per_magnetic_atom": 0}, {"order": "spins opposed in none of the Pu–Pu pairs at 4.36 Å and all at 4.60 Å", "energy_meV_per_magnetic_atom": 1.4}, {"order": "spins opposed in 1/3 of the Pu–Pu pairs at 4.36 Å and all at 4.60 Å", "energy_meV_per_magnetic_atom": 14.4}, {"order": "spins opposed in 2/3 of the Pu–Pu pairs at 4.36 Å and all at 4.60 Å", "energy_meV_per_magnetic_atom": 47}]}, "structure": {"cell": {"a": 4.575, "b": 8.543, "c": 14.791}, "sites": [["Cs", "2a", 0, 0, 0], ["Pu", "2b", 0.5, 0, 0.4641], ["Pu", "4e", 0.5, 0.2338, 0.6977], ["F", "2a", 0, 0, 0.4637], ["F", "2b", 0.5, 0, 0.1562], ["F", "2b", 0.5, 0, 0.7772], ["F", "4d", 0, 0.244, 0.1858], ["F", "4e", 0.5, 0.1777, 0.3451], ["F", "4e", 0.5, 0.244, 0.5377]], "relaxed_in": "r²SCAN", "starting_structure": "a calculated one from the Alexandria database"}, "ground_state": {"method": "r²SCAN", "program": "dft", "energy_above_hull_meV_per_atom": 118}, "notes_on_the_results": {"notes": ["By their coarse meshes of k-points, the list's energies can be several meV off.", "The runs in the list of orders had another structure, spin state or filling of the orbitals than the ground state, so their energies don't measure the coupling of its spins.", "The crystal's relaxation began in space group P6/mmm with 13 atoms in the primitive cell, and didn't keep that symmetry.", "The magnetic order is undecided, since the lowest states are too close to rank with confidence. One of them has opposed spins and no net moment, and the values are for another. The pairs that F bridges at over 140° are Pu–F–Pu at 4.55 Å (150 to 158°) and 4.58 Å (167 to 180°).", "No state is clearly lower than this one, of those found from five collinear starts. The list's distances and energies, per Pu, are from rougher runs with fewer k-points, on the structure to which parallel spins first relaxed. With the two compared states relaxed and with the full k-points, the best other state (spins opposed in 1/3 of the pairs at 4.36 Å and all at 4.60 Å) lies 0.1 meV per Pu lower. That is so slight that parallel spins are shown by convention. The gap depends on the order: in r²SCAN and on the same k-points, another state, with opposed spins and no net moment, has a gap that is 0.15 eV wider. The list leaves out further states, from +80 up.", "Parallel spins gain 138 meV per Pu by a distortion that changes the crystal's symmetry, to which an opposed order led, and the comparison allows for that. Much of that gain may come from another filling of the f orbitals, and not from the atoms' moves."]}}